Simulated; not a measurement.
{"formula": "Ba3SiO", "space_group": "Imma", "property": "band gap under pressure", "method": {"name": "r²SCAN+rVV10, from cells of slightly less and more volume with the shape and atoms relaxed, at 0 K", "program": "dft", "known_error": "In our tests of r²SCAN on nine mostly stiff crystals without moments, the gap's dE/d ln V was on average 1.0 eV from the measured one and its dE/dP 7 meV per GPa, though a soft crystal's error per GPa can be many times that."}, "caution": "Some of these results are doubtful; see the notes after them.", "values": {"gap_slope_with_pressure_meV_per_GPa": -28.8, "gap_slope_with_log_volume_eV": 1.24, "least_direct_gap_slope_with_log_volume_eV": 1.24, "hydrostatic_bulk_modulus_GPa": 43.1}, "structure": {"cell": {"a": 7.521, "b": 10.699, "c": 7.541}, "sites": [["Ba", "4e", 0, 0.25, 0.0781], ["Ba", "8g", 0.25, 0.5404, 0.25], ["Si", "4e", 0, 0.25, 0.5104], ["O", "4a", 0, 0, 0]], "relaxed_in": "r²SCAN+rVV10", "starting_structure": "a guess, made by putting other elements into another crystal's structure, and relaxing or resizing it with learned potentials"}, "ground_state": {"method": "r²SCAN+rVV10", "program": "dft", "energy_above_hull_meV_per_atom": 0, "band_gap_eV": 0.17, "magnetic_order": "none"}, "notes_on_the_results": {"notes": ["With 1% less and more volume (steps of 0.01 in ln V), and the shape and atoms relaxed, the pressure changes by +0.44 and −0.42 GPa, which is a bulk modulus of 43.1 GPa. Each 1% of volume changes a by 0.34%, b by 0.40% and c by 0.26%.", "The r²SCAN+rVV10 gap changes by −12 meV when squeezed and by +12 meV when stretched, so dE/d ln V is 1.24 eV and dE/dP is −28.8 meV per GPa.", "The gap stays direct, so the least direct gap has nearly the same slope.", "Its elastic constants didn't settle whether the structure is mechanically stable, and these results are for it with its symmetry kept.", "The remaining notes are on the crystal's structure and ground state.", "In r²SCAN+rVV10, a gap as narrow as this crystal's is often half the real one, or less."]}, "run_times": {"this_property": ["r²SCAN+rVV10 relaxation in a fixed cell, 6 runs (10 atoms, 5×5×5 k-mesh): from 8 s (1 step) to 13 s (4 steps) on 16 vCPUs (AMD EPYC), summing to 58 s.", "r²SCAN+rVV10 single point with band energies, 3 runs (10 atoms, 72 k-points, bands at 92 k-points): 9 to 11 s each on 16 vCPUs (AMD EPYC), summing to 30 s.", "Together these used 23 vCPU-minutes."]}}